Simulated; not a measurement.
{"formula": "TcBr4", "space_group": "Pbca", "property": "band gap", "method": {"name": "HSE06, without phonons or spin–orbit coupling", "program": "dft", "known_error": "In our one test on a magnet of a 4d or 5d metal HSE06's gap was about 2 eV wider than the measured one, and in 44 magnetic insulators of 3d metals it missed by 0.7 eV on average."}, "notes": ["Whether the gap is direct is judged in the zone of the magnetic cell, which is twice as large as the crystal's primitive cell and folds its bands.", "The remaining notes are on the crystal's structure and ground state.", "r²SCAN+rVV10 can choose the wrong magnetic order, or give one to a crystal that really has none."], "values": {"band_gap_eV": 2.24, "gap_type": "direct", "least_direct_gap_eV": 2.24}, "structure": {"cell": {"a": 6.346, "b": 12.217, "c": 14.816}, "sites": [["Tc", "8c", 0.0947, 0.1295, 0.1787], ["Br", "8c", 0.0567, 0.7496, 0.9315], ["Br", "8c", 0.0776, 0.7466, 0.1915], ["Br", "8c", 0.2329, 0.5122, 0.309], ["Br", "8c", 0.2461, 0.0081, 0.0687]], "relaxed_in": "r²SCAN+rVV10", "starting_structure": "a measured one from the Crystallography Open Database"}, "ground_state": {"method": "r²SCAN+rVV10", "program": "dft", "energy_above_hull_meV_per_atom": 0, "band_gap_eV": 1.43, "magnetic_order": "antiferromagnetic"}, "run_times": {"this_property": ["HSE06 single point with band energies (80 atoms, 2 k-points, bands at 2 k-points, spin-polarised): 4.8 min on 32 vCPUs (Intel Xeon)."]}}